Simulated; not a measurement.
{"formula": "BaTe2O6", "space_group": "Cmcm", "property": "point defect", "of": {"defect": "S on O's site", "site": ["O", "4c", 0, 0.7272, 0.25]}, "method": {"name": "HSE06 supercell at one k-point, with the atoms held where r²SCAN left them after a search in PBEsol, and corrected for its size", "program": "VASP 6.6.1, with our DFT code for the band gap and the permittivities, and pydefect 0.10.1 for the correction", "known_error": "This sort of defect wasn't checked systematically, but donors' levels deeper than 0.1 eV were 0.3 eV from measured ones on average, and anion vacancies' 0.5 eV; it binds localised holes less deeply than our study in r²SCAN, by up to 2 eV in the widest gaps."}, "notes": ["VASP then ran HSE06 on six of the defect's structures and on the perfect cell, with the atoms held. Those are the states that were stable in r²SCAN or might become so, and the hybrid hasn't tested any other charge. The valence-band top is the perfect cell's highest level, moved by r²SCAN's step from its k-point to the true top, and the gap of 3.3 eV is HSE06's by our DFT code. These values leave out spin–orbit coupling, which hardly changes the ground state's gap.", "An electron that might trap itself beside it wasn't sought. Only the nearest neighbours are listed, so longer bonds may be left out.", "The remaining notes are on the crystal's structure and ground state.", "The gap in r²SCAN is typically 20 to 30% too narrow, by our tests."], "caution": "Some of these results are doubtful; see the notes after them.", "values": {"host_band_gap_eV": 3.33, "stable_charges": null, "transition_levels": [{"charges": "+2/0", "above_valence_band_eV": 1.12, "below_conduction_band_eV": 2.21}, {"charges": "0/-2", "above_valence_band_eV": null, "below_conduction_band_eV": null}]}, "structure": {"cell": {"a": 5.598, "b": 12.87, "c": 7.363}, "sites": [["Ba", "4c", 0, 0.2796, 0.25], ["Te", "4a", 0, 0, 0], ["Te", "4c", 0, 0.5852, 0.25], ["O", "4c", 0, 0.7272, 0.25], ["O", "4c", 0, 0.953, 0.25], ["O", "16h", 0.2362, 0.1051, 0.0449]], "relaxed_in": "r²SCAN", "starting_structure": "a calculated one from the Materials Project"}, "ground_state": {"method": "r²SCAN", "program": "our DFT code", "energy_above_hull_meV_per_atom": 0, "magnetic_order": "none"}, "notes_on_the_results": {"notes": ["Charges from +2 to −2 were calculated, in a supercell of 72 atoms whose images lie 10.2 Å apart. There, at one mean-value k-point, away from Γ, VASP relaxed 17 defect structures with PBEsol, and then, with r²SCAN, the best at each charge that the defect held. A relaxation stops, often at its first step in the second functional, once it is predicted to gain under 4 meV more in the first or 8 meV in the second, and that gain is counted. One that runs out of steps may have up to 50 meV left. The size correction (after Kumagai and Oba) uses a static permittivity of 10 to 38 by axis. Of three sites it is on the one that is lowest at a charge of 0, by 0.59 and 1.07 eV in PBEsol. Its other charges were started only there, and on another site its levels may differ.", "The study in r²SCAN has these doubts. At a charge of −2, but for the move of the conduction-band bottom to HSE06's, electrons are bound hardly more deeply than in the perfect crystal, if at all, and may lie on the host. So that charge isn't counted. By this method a hole also traps itself in the perfect crystal, by 0.72 eV, so no more than the rest of its depth binds it to the defect. Whether a charge more negative than 0 is stable isn't known, since that turns on an energy that this method can't give. The hybrid ran only on its structures, so a level beside a charge of −2 isn't settled here either.", "As the Fermi level rises through the gap, the defect's charge seems to go from +2 to 0, then −2. (+2/0) lies 1.12 eV above the valence-band top and 2.21 eV below the conduction-band bottom. It takes more than one electron at once (negative U), and there the charge +1 lies 0.35 eV higher. (0/−2) isn't settled, and came out 2.76 eV above the valence-band top and 0.57 eV below the conduction-band bottom. It takes more than one electron at once (negative U), and there the charge −1 lies 0.42 eV higher.", "Counting from the valence-band top, the study from r²SCAN's energies, in the same gap, has (+2/+1) unsettled at 0.93 eV; (+1/0) at 1.02 eV; (0/−2) at 2.81 eV. That study's energy at a charge of +1 isn't plain r²SCAN's, whose self-interaction tends to spread a carrier. The trapped hole's energy is taken from its orbital, as calculated in the same structure without that carrier. Not all of that study's levels are settled.", "At a charge of 0, it has 1 Te at 2.26 Å and 1 O at 2.67 Å, where O had 1 Te at 1.83 Å, and lies 0.4 Å off the site. At a charge of −2, it has 1 Te at 2.27 Å and 1 O at 2.62 Å, where O had 1 Te at 1.83 Å, and lies 0.4 Å off the site. At a charge of +2, it has 1 O at 1.63 Å, where O had 1 Te at 1.83 Å (of which 1 Te is now 2.37 Å away), and lies 1.3 Å off the site.", "With self-interaction taken out, the study in r²SCAN traps a hole 1.02 eV from the valence-band top, at a charge of +1. Methods can differ by half an eV or more on such a carrier, even on one structure.", "HSE06 often makes so wide a gap too narrow, by a few tenths of an eV or, in the widest, by over 2 eV, so levels may lie further from one edge or both than is given, and one just inside the true gap may be missed."]}, "run_times": {"this_property": ["Our DFT code, r²SCAN single point (18 atoms, 45 k-points): 13 s on 4 vCPUs (AMD EPYC).", "Our DFT code, HSE06 single point with band energies (18 atoms, 45 k-points, bands at 2 k-points): 80 s on 16 vCPUs (AMD EPYC).", "Our DFT code, r²SCAN single point with band energies (18 atoms, 96 k-points, bands at 4 k-points): 17 s on 4 vCPUs (AMD EPYC).", "Our DFT code, r²SCAN DFPT Γ-point phonons, permittivity and Born charges with their ground state (18 atoms, 72 k-points, further k-points of its own for the field's response): 59 s on 16 vCPUs (AMD EPYC).", "pydefect, finite-size charge corrections, 34 runs: 2 to 7 s each on 4 vCPUs, summing to 1.8 min.", "Its runs, timed or not, include those on the perfect crystal, and the semilocal search for the defect's structures."]}}